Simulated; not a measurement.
{"formula": "KFe(SeO4)2", "space_group": "C2/m", "property": "magnetocrystalline anisotropy and orbital moments", "method": {"name": "r²SCAN with spin–orbit coupling, in the projected form, by second variation", "program": "dft", "known_error": "On insulators with first-row d³ or high-spin d⁵ ions in our tests, it missed the measured anisotropy by up to 0.35 meV per magnetic atom. On eight of those in the DFT code, second variation missed by up to 0.13 meV, which was half of that crystal's measured value, and gave the wrong sign for one with a tiny anisotropy. r²SCAN has no unique form for spins that can tilt. On 60 random magnets with small cells, in the DFT code but with older PAW data and coarser k-meshes, the spin–orbit part in its multicollinear form, which we trust less, differed from the projected form's by a median of 21%, and had the other sign for 6. In the projected form, second variation came within 10% of self-consistent runs for 56 of the 58 of those that had both."}, "notes": ["In the calculated order, spins are opposed in half of the Fe–Fe pairs at 4.99 Å and in all at 5.45 Å. The real crystal's pattern can be another.", "The anisotropy is for 0 K, and includes the dipolar energy. We haven't tested the orbital moments against measurements.", "An element's sites are numbered as they come in the structure.", "The remaining notes are on the crystal's structure and ground state.", "In our tests on oxides, the gap in r²SCAN with a U missed measured ones by 0.5 eV on average, and was about as often too wide as too narrow.", "r²SCAN+U can choose the wrong magnetic order, or give one to a crystal that really has none."], "caution": "Some of these results are doubtful; see the notes after them.", "structure": {"cell": {"a": 8.351, "b": 5.448, "c": 7.949, "beta": 95.47}, "sites": [["K", "2a", 0, 0, 0], ["Fe", "2c", 0, 0, 0.5], ["Se", "4i", 0.3749, 0, 0.7025], ["O", "4i", 0.2367, 0, 0.5399], ["O", "4i", 0.3099, 0, 0.8872], ["O", "8j", 0.0097, 0.2545, 0.3153]], "relaxed_in": "r²SCAN+U (U = 2.5 eV on Fe)", "starting_structure": "a calculated one, made by putting other elements into a structure from the Materials Project or the Crystallography Open Database and relaxing it with the learned potential PET-OMat"}, "values": {"anisotropy_constant_MJ_per_m3": 0.087, "anisotropy_energy_meV_per_magnetic_atom": 0.098, "easy_axis": "[0.97 −0.23 1]", "hard_axis": "[0.26 1 −0.16]", "direction_is_clear_of_the_known_error": false, "orbital_moments_μB": {"spins along [0.97 −0.23 1]": {"Fe": 0.015}, "spins along [−0.83 0.92 1]": {"Fe": 0.014}}}, "ground_state": {"method": "r²SCAN+U", "program": "dft", "energy_above_hull_meV_per_atom": 0, "magnetic_order": "antiferromagnetic"}, "notes_on_the_results": {"notes": ["Spin–orbit coupling is added to the collinear state by second variation. In r²SCAN the spin moments within atomic spheres are Fe ±3.94, O1 ±0.08, O3 ±0.07 μB. This calculation leaves out the U, so its moments and gap differ from the ground state's. Without spin–orbit coupling, and on a rough k-mesh, the gap is about 2.0 eV.", "The easiest direction comes out as [0.97 −0.23 1]. Spins along [−0.83 0.92 1] cost 0.098 meV per magnetic atom more, and along [0.26 1 −0.16], the hardest, 0.163. The barrier between the first two is K = 0.087 MJ/m³. In our tests on insulators semilocal functionals have missed by as much as this K, so which direction is easiest is in some doubt. The order has less symmetry than the crystal, and this is for the domain whose spins are reversed by the shortest step along [110] and kept by that along [1 −1 0].", "In meV per magnetic atom, the energy along [−0.83 0.92 1] less that along [0.97 −0.23 1] is made of +0.103 from spin–orbit coupling in second variation and −0.005 from the dipolar fields between the atoms (without a sample's shape). Half the change in each element's spin–orbit energy is K +0.000, Fe +0.063, Se +0.026, O +0.015. That splits what two elements cause together equally between them, and would add up to the first part if second order were exact.", "Orbital moments are means over a site's atoms, projected on orthogonalised (Löwdin) atomic orbitals, in second variation, and positive where parallel to the atom's spin.", "The dipolar part is summed over the spin density of the run without spin–orbit coupling. It leaves out each atom's field on itself, taking an atom to be all the points that lie nearest to it. With touching spheres as the atoms, it would be −0.006 meV per magnetic atom, in place of −0.005.", "In its projected form, r²SCAN sees the spin density only along the direction that is being tested, so a tilt of the spins away from that direction has no exchange field.", "The finest k-mesh has 256 points, with a smearing of 0.05 eV. The directions are compared by their free energies at that smearing. The PAW data and the cutoff, of 594 eV, are the defaults of the DFT code."]}, "run_times": {"this_property": ["r²SCAN single point (24 atoms, 32 k-points, spin-polarised): 31 s on 4 vCPUs (Intel Xeon).", "NumPy and SciPy, dipolar sum over the spin density: 24 s on 4 vCPUs (Intel Xeon).", "r²SCAN single point with force-theorem magnetic anisotropy, continued from the converged state, 2 runs (24 atoms, 32 k-points, spin-polarised): 2.5 min and 6.9 min (256-point k-mesh for the non-self-consistent bands) on 4 vCPUs (Intel Xeon).", "Together these used 41 vCPU-minutes."]}}